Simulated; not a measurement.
{"formula": "Rb2CuMnBr6", "space_group": "I4/mmm", "property": "Bader charges", "method": {"name": "r²SCAN+U+rVV10 (U = 1.7 eV on Mn), with Bader's analysis of the density", "program": "our DFT code", "known_error": "In our tests on over 100 crystals, our DFT code's and VASP's mean charges of an element differed by 0.01 e in the median, and by about 0.3 e at most, in perchlorates, where our DFT code's match a calculation with all the electrons."}, "notes": ["Sites are numbered by element in the order of the structure's list, and are given only where an element's atoms differ by 0.05 e or more.", "A Bader charge is not an oxidation state: in a salt it's usually smaller, and in an alloy it also counts how the atoms share the space.", "Our own script averages the atoms' charges, and gives any maximum of the density on a bond between two like atoms of a non-metal or metalloid to those atoms.", "Electrons between the atoms, as in an electride, count as an atom's unless the density has a maximum there.", "The remaining notes are on the crystal's structure and ground state.", "r²SCAN binds monovalent Cu in halides too weakly against divalent Cu and the metal, by 0.3 to 0.5 eV for each Cu atom in our tests against measurement. So it makes the real CuCl, CuBr and CuI unstable, and halides with less Cu too stable.", "r²SCAN+U+rVV10 can choose the wrong magnetic order, or give one to a crystal that really has none."], "caution": "The crystal's structure or ground state is in some doubt; see the notes after the results.", "structure": {"cell": {"a": 7.288, "c": 10.806}, "sites": [["Rb", "4d", 0, 0.5, 0.25], ["Cu", "2a", 0, 0, 0], ["Mn", "2b", 0, 0, 0.5], ["Br", "4e", 0, 0, 0.2651], ["Br", "8h", 0.2393, 0.2393, 0]], "relaxed_in": "r²SCAN+U+rVV10 (U = 1.7 eV on Mn)", "starting_structure": "a calculated one from the Alexandria database"}, "values": {"mean_charges_e": {"Rb": 0.87, "Cu": 0.82, "Mn": 1.36, "Br": -0.65}, "charges_of_unlike_sites_e": {"Br1": -0.69, "Br2": -0.63}, "mean_basin_volumes_Å3": {"Rb": 28.3, "Cu": 11.9, "Mn": 11.7, "Br": 34.5}}, "ground_state": {"method": "r²SCAN+U+rVV10", "program": "our DFT code", "energy_above_hull_meV_per_atom": 19, "magnetic_order": "ferrimagnetic"}, "notes_on_the_results": {"notes": ["The remaining notes are on the crystal's structure and ground state.", "The crystal's relaxation moved far from the starting structure.", "The gap depends on the magnetic order: on the k-points of the final runs in r²SCAN+U+rVV10, an order with opposed spins at +14.1 meV per Mn has a gap of about 0.7 eV, where the given order has none.", "The crystal comes out as a metal with its U, which suits insulators: a U favours moments, and an order of charges or orbitals that would open a gap can be missed."]}, "run_times": {"this_property": ["Our DFT code, r²SCAN+U+rVV10 single point with Bader charges (40 atoms, 100 k-points, spin-polarised): 4.6 min on 16 vCPUs (Intel Xeon)."]}}